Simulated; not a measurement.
{"formula": "Pr2NiZrO6", "space_group": "P2_1/c", "property": "Bader charges", "method": {"name": "r²SCAN+U (U = 2.4 eV on Ni), with Bader's analysis of the density", "program": "our DFT code", "known_error": "In our tests on ten compounds of lanthanides with 4f in the core, our DFT code's charge on the lanthanide was 0.03 to 0.08 e higher than VASP's, and no other element's differed by more."}, "notes": ["A Bader charge is not an oxidation state: in a salt it's usually smaller, and in an alloy it also counts how the atoms share the space.", "Our own script averages the atoms' charges, and gives any maximum of the density on a bond between two like atoms of a non-metal or metalloid to those atoms.", "The remaining notes are on the crystal's structure and ground state.", "Pr is calculated as trivalent, with its 4f electrons held in the core, so their moment and levels are left out. Its PAW file is pslibrary's, regenerated with an added f projector that was set by agreement with VASP.", "Pr's filled 4f level can really lie above the anions' bands, and narrow the gap greatly.", "In our tests on oxides of divalent Mn or Ni, the gap in r²SCAN with a U was mostly too narrow, by up to 1.8 eV.", "r²SCAN+U can choose the wrong magnetic order, or give one to a crystal that really has none."], "structure": {"cell": {"a": 5.595, "b": 5.804, "c": 9.717, "beta": 124.47}, "sites": [["Pr", "4e", 0.2329, 0.056, 0.7486], ["Ni", "2a", 0, 0, 0], ["Zr", "2d", 0.5, 0, 0.5], ["O", "4e", 0.1492, 0.2005, 0.4481], ["O", "4e", 0.2453, 0.7047, 0.4453], ["O", "4e", 0.3517, 0.0341, 0.2498]], "relaxed_in": "r²SCAN+U (U = 2.4 eV on Ni)", "starting_structure": "a calculated one from the Open Quantum Materials Database"}, "values": {"mean_charges_e": {"Pr": 2.21, "Ni": 1.33, "Zr": 2.58, "O": -1.39}, "mean_basin_volumes_Å3": {"Pr": 16.8, "Ni": 8.9, "Zr": 9.7, "O": 13.0}}, "ground_state": {"method": "r²SCAN+U", "program": "our DFT code", "energy_above_hull_meV_per_atom": 8, "magnetic_order_without_4f_moments": "antiferromagnetic"}, "run_times": {"this_property": ["Our DFT code, r²SCAN+U single point with Bader charges (40 atoms, 80 k-points, spin-polarised): 2.1 min on 16 vCPUs (AMD EPYC)."]}}